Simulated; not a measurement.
{"formula": "TiCrP", "space_group": "P-62m", "property": "magnetic moments under pressure", "method": {"name": "r²SCAN, from cells of slightly less and more volume with the shape and atoms relaxed, at 0 K", "program": "dft", "known_error": "In our tests of r²SCAN on three strongly magnetic metals, the net moment's fall with pressure was within 12% of the measured one in two of them, but three times too small in YFe₂, and in 29 crystals whose d ln m/d ln V was 1 or more, another meta-GGA found no magnetic order in half, and typically differed by a factor of two in the rest."}, "notes": ["The remaining notes are on the crystal's structure and ground state.", "r²SCAN puts the magnetic metals Cr, Fe and Co too low in energy beside many of their compounds, so one that has been made can seem unstable, most of all where that element is among its competing phases."], "caution": "The crystal's structure or ground state is in some doubt; see the notes after the results.", "values": {"log_moment_slope_with_log_volume": 8.99, "hydrostatic_bulk_modulus_GPa": 203}, "structure": {"cell": {"a": 6.378, "c": 3.235}, "sites": [["Ti", "3f", 0.4048, 0, 0], ["Cr", "3g", 0.7466, 0, 0.5], ["P", "1a", 0, 0, 0], ["P", "2d", "1/3", "2/3", 0.5]], "relaxed_in": "r²SCAN", "starting_structure": "a measured one from the Crystallography Open Database"}, "ground_state": {"method": "r²SCAN", "program": "dft", "energy_above_hull_meV_per_atom": 5, "magnetic_order": "ferromagnetic"}, "notes_on_the_results": {"notes": ["With 2% less and more volume (steps of 0.02 in ln V), and the shape and atoms relaxed, in the same magnetic order, the pressure changes by +4.25 and −3.87 GPa, which is a bulk modulus of 203 GPa. Each 1% of volume changes a by 0.29% and c by 0.41%.", "The integral of the spin density's size, which is 0.25 μB per atom, changes by −18.27% when squeezed and by +17.69% when stretched, so d ln m/d ln V is 8.99. The net moment changes by −0.035 and +0.024 μB per formula unit.", "The remaining notes are on the crystal's structure and ground state.", "The crystal lies 5 meV per atom above another structure of this formula, one built by analogy with a form of TiVP, in space group Pnma.", "DFT often gives a metal weak moments that the real one lacks, so this one's may not be real."]}, "run_times": {"this_property": ["r²SCAN relaxation in a fixed cell, 5 runs (9 atoms, 960 k-points, spin-polarised): from 18 s (1 step) to 32 s (4 steps) on 16 vCPUs (AMD EPYC), summing to 2.1 min."]}}